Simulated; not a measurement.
{"stack_from_the_bottom_up": "Ta(110) | Cu(111)", "subject": "The electrical resistance and the adhesion of a clean, sharp join of two conductors, as at the floor of a via in a chip's wiring.", "series": ["Joins of Ta(110) and Cu(111) (what changes is the share of the two first planes' atoms that have changed places)", "Sharp joins with Ta(110) (what changes is the other conductor, and with it the match of the lattices)", "Sharp joins with Cu(111) (what changes is the other conductor, and with it the match of the lattices)"], "method": {"structure": "Plane-wave PAW r²SCAN in our DFT code, at 0 K, with a smooth cutoff centred on 450 eV and no spin–orbit coupling. The slab has 120 atoms and 77 Å², with vacuum beyond it and a dipole correction. Its crystals share one plane lattice, at which each bulk was relaxed along the normal. Each lead's outer planes keep that bulk's spacing, and the upper ones move as one block. The rest was relaxed with 10 k-points in the plane and 0.2 eV of Gaussian smearing, without spin.", "search": "The learned potentials PET-MAD-XS and PET-MAD proposed forms, in 360 relaxations and short anneals. Those varied each crystal's translation and twin, and the number of each lead's atoms at its face (by whole formula units), which come from or go to its bulk. 2 of 2 independent searches ended within 0.01 J/m² of PET-MAD's lowest. r²SCAN relaxed 8 forms, and the lowest that kept both leads' crystals whole is given. The faces, their terminations and orientation, and the repeat were chosen, and not searched. The interfaces were kept sharp, so mixing and reaction weren't tried.", "resistance": "Landauer transmission at zero bias between two semi-infinite perfect crystals, from plane-wave PAW DFT in our DFT code, in r²SCAN, PBEsol, LAK (the meta-GGA of Lebeda, Aschebrock and Kümmel) and PBEsol+SOC (with spin–orbit coupling), all on one structure. The junction's potential comes from a slab of 230 atoms, with about 15 Å or more of each crystal, k-points that span 38 Å or more, a Gaussian smearing of 0.1 eV and no search for lower electronic states. Each crystal's potential comes from a bulk run of its own. The plane waves fade out smoothly around 450 eV in r²SCAN, 360 eV in PBEsol, 570 eV in LAK and 360 eV in PBEsol+SOC. The conductance per area, G, is averaged over the electrons' energies at 300 K, with the atoms at rest, and is summed over 74 inequivalent k-points in r²SCAN, on a fixed mesh of 12×12. With G₁ and G₂ the perfect crystals' ballistic conductances, the specific resistance is 1/G − (1/G₁ + 1/G₂)/2, a formula that takes the arriving electrons' directions to be randomised. 1 fΩ m² is 10⁻¹⁵ Ω m².", "adhesion": "The work of adhesion parts two materials. A bare lead is left with a perfect, pure face, for which any atoms come from or go to its bulk. Each half keeps the stack's plane lattice, and was shaken and relaxed by r²SCAN, with no search for reconstructions. The energies are single points with 24 k-points and 0.15 eV of smearing, extrapolated to none, each with a search for lower electronic states, which tries other magnetic orders in r²SCAN only. PBEsol and RPBE use r²SCAN's structures, scaled evenly to their own mean volume of the two leads."}, "checks_and_errors": {"resistance": "This method missed its lab check. On sharp joins of 27 pairs of elemental metals, the main method differed from the resistances measured in cold, mostly sputtered multilayers by a factor of 1.8 on average, with 16 too high, and several off by over threefold. A magnet counted by a quarter of the sum of its two spins' resistances. Without the 4 pairs that mix most in those samples the mean factor was 1.6. Where two pairs' measurements differ by over 75%, it ordered them rightly 83% of the time. Through a layer of h-BN it was many orders of magnitude under the one measurement, whose transferred sheet may not have been in clean contact. We found no usable measurement for a conducting liner, a residue or a compound's join. As a second code, SIESTA with TBtrans repeated 88 of our smaller junctions in PBEsol, on the same structures and by the same formula. Of those, 53 had a liner or residue, and 81 were drawn at random. It gave no result on 2 more. It hadn't finished 2 more. Our DFT code's whole resistance differed from SIESTA's by a median 1.9%, and by at most 17%.", "adhesion": "Works of adhesion missed our lab check, on 12 similar pairs, nearly all with Cu. Clean cells at 0 K differed from the measurements, most of which were made hot, by 99% of their size on average (10 too high).", "our_tests_of_these_stacks": "In 12 stacks, longer leads with refined k-points moved the resistance by under 4%, but by 9% through graphene. In eight, denser k-points moved the work by under 1%. Relaxing 4 Å more of each lead moved the work by up to 3%, and the resistance by up to 4% in six joins and by 5, 9 and 21% through three crystalline films. In 12 joins drawn at random, a search of twice the effort from another seed found a form over 0.01 J/m² lower once, by 0.02 J/m². Another orientation can change both values far more.", "limits": "A real join is often rough, mixed or contaminated. A small repeat has no widely spaced misfit dislocations, and fixes the crystals' orientation and strain."}, "layers_in_r²SCAN": {"lower Ta": {"crystal": "bcc", "surface_cells": 10, "principal_strains_in_the_plane_percent": [1.6, -1.3], "strain_along_the_normal_percent": -0.2}, "upper Cu": {"crystal": "fcc", "surface_cells": 14, "principal_strains_in_the_plane_percent": [1.4, -1.5], "strain_along_the_normal_percent": 0.0, "least_angle_between_its_closest_rows_and_those_of_the_crystal_below_deg": 9}, "atoms_added_to_the_lower_and_the_upper_lead's_perfect_face": [0, 0]}, "resistance": {"by_method": {"r²SCAN": {"specific_resistance_fOhm_m2": 0.887, "conductance_per_fOhm_m2": 0.6148, "perfect_crystal's_ballistic_conductance_per_fOhm_m2": {"lower Ta": 1.71, "upper Cu": 1.12}, "percent_of_channels_reflected": {"lower Ta": 64.1, "upper Cu": 45.0}, "percent_that_must_reflect_for_want_of_a_channel_at_the_same_wavevector_of_this_cell": {"lower Ta": 35.0, "upper Cu": 0.0}, "change_in_the_resistance_on_every_other_k_point_percent": 2.1}, "PBEsol": {"specific_resistance_fOhm_m2": 0.807, "conductance_per_fOhm_m2": 0.6498, "perfect_crystal's_ballistic_conductance_per_fOhm_m2": {"lower Ta": 1.76, "upper Cu": 1.12}, "percent_of_channels_reflected": {"lower Ta": 63.2, "upper Cu": 41.7}, "percent_that_must_reflect_for_want_of_a_channel_at_the_same_wavevector_of_this_cell": {"lower Ta": 37.0, "upper Cu": 0.0}, "change_in_the_resistance_on_every_other_k_point_percent": 1.1}, "LAK": {"specific_resistance_fOhm_m2": 1.02, "conductance_per_fOhm_m2": 0.5629, "perfect_crystal's_ballistic_conductance_per_fOhm_m2": {"lower Ta": 1.64, "upper Cu": 1.12}, "percent_of_channels_reflected": {"lower Ta": 65.6, "upper Cu": 49.6}, "percent_that_must_reflect_for_want_of_a_channel_at_the_same_wavevector_of_this_cell": {"lower Ta": 32.0, "upper Cu": 0.0}, "change_in_the_resistance_on_every_other_k_point_percent": 1.9}, "PBEsol+SOC": {"specific_resistance_fOhm_m2": 0.823, "conductance_per_fOhm_m2": 0.6424, "perfect_crystal's_ballistic_conductance_per_fOhm_m2": {"lower Ta": 1.75, "upper Cu": 1.12}, "percent_of_channels_reflected": {"lower Ta": 63.4, "upper Cu": 42.4}, "percent_that_must_reflect_for_want_of_a_channel_at_the_same_wavevector_of_this_cell": {"lower Ta": 36.0, "upper Cu": 0.0}, "change_in_the_resistance_on_every_other_k_point_percent": 1.2}}, "range_across_methods_as_percent_of_their_mean": 24.4, "what_it_adds_to_a_via_of_10_by_10_nm_in_r²SCAN_ohm": 8.87, "specific_resistance_if_the_join_scattered_every_electron_at_random_from_r²SCAN's_leads_fOhm_m2": 0.739}, "adhesion": {"lower Ta | upper Cu": {"work_of_adhesion_J_m2": {"r²SCAN": 3.51, "PBEsol": 3.65, "RPBE": 2.79}, "work_functions_of_the_parted_faces_in_r²SCAN_eV": {"lower half": 4.83, "upper half": 4.85}}}, "other_low_forms": [{"r²SCAN_energy_over_the_given_form_J_m2": 0.006, "r²SCAN_specific_resistance_fOhm_m2": 0.885}], "bonds_and_charges_in_r²SCAN": {"lower Ta | upper Cu": {"spacing_of_the_two_first_layers_A": 2.32, "their_ranges_of_heights_A": [0.11, 0.41], "pairs_of_the_two_materials": {"Ta-Cu": {"shortest_A": 2.53, "within_3.32_A": {"per_nm2": 43.9, "mean_A": 2.85}}}, "atoms_at_the_interface": {"lower Ta": {"Ta": {"atoms": 10, "mean_bader_charge_e": 0.24}}, "upper Cu": {"Cu": {"atoms": 14, "mean_bader_charge_e": -0.21}}}}, "the leads' deeper relaxed planes": {"lower Ta": {"Ta": {"atoms": 20, "mean_bader_charge_e": 0.04}}, "upper Cu": {"Cu": {"atoms": 28, "mean_bader_charge_e": 0.0}}}, "net_bader_charge_e_per_nm2": {"lower Ta": 3.9, "upper Cu": -3.9}}, "structure": {"about": "The relaxed slab. Its first 20 atoms and its next 28 are perfect crystal, which the lower and the upper lead continue.", "cell_A": [[8.6724, 0.0, 0.0], [-2.3668, 8.9219, 0.0], [0.0, 0.0, 34.0]], "atoms_A": [["Ta", 6.465, 1.784, 8.833], ["Ta", -1.183, 4.461, 8.833], ["Ta", -0.159, 7.138, 8.833], ["Ta", 3.232, 0.892, 8.833], ["Ta", 4.257, 3.569, 8.833], ["Ta", 5.281, 6.245, 8.833], ["Ta", 0.0, 0.0, 8.833], ["Ta", 1.024, 2.677, 8.833], ["Ta", 2.049, 5.353, 8.833], ["Ta", 3.073, 8.03, 8.833], ["Ta", -0.592, 2.23, 6.5], ["Ta", 0.433, 4.907, 6.5], ["Ta", 1.457, 7.584, 6.5], ["Ta", 4.848, 1.338, 6.5], ["Ta", 5.873, 4.015, 6.5], ["Ta", -1.775, 6.691, 6.5], ["Ta", 1.616, 0.446, 6.5], ["Ta", 2.641, 3.123, 6.5], ["Ta", 3.665, 5.799, 6.5], ["Ta", 4.689, 8.476, 6.5], ["Cu", -0.642, 7.343, 24.314], ["Cu", 1.554, 6.068, 24.314], ["Cu", 3.751, 4.794, 24.314], ["Cu", 5.947, 3.519, 24.314], ["Cu", -0.529, 2.244, 24.314], ["Cu", 1.668, 0.97, 24.314], ["Cu", 1.497, 8.617, 24.314], ["Cu", 3.694, 7.343, 24.314], ["Cu", 5.89, 6.068, 24.314], ["Cu", -0.586, 4.794, 24.314], ["Cu", 1.611, 3.519, 24.314], ["Cu", 3.807, 2.244, 24.314], ["Cu", 6.004, 0.97, 24.314], ["Cu", 5.834, 8.617, 24.314], ["Cu", 6.562, 7.369, 26.379], ["Cu", 0.086, 6.094, 26.379], ["Cu", 2.283, 4.82, 26.379], ["Cu", 4.479, 3.545, 26.379], ["Cu", 6.676, 2.271, 26.379], ["Cu", 0.2, 0.996, 26.379], ["Cu", 0.029, 8.643, 26.379], ["Cu", 2.226, 7.369, 26.379], ["Cu", 4.422, 6.094, 26.379], ["Cu", 6.619, 4.82, 26.379], ["Cu", 0.143, 3.545, 26.379], ["Cu", 2.339, 2.271, 26.379], ["Cu", 4.536, 0.996, 26.379], ["Cu", 4.365, 8.643, 26.379], ["Ta", 1.591, 0.403, 15.791], ["Ta", 2.67, 3.119, 15.789], ["Ta", 3.653, 5.818, 15.761], ["Ta", 4.68, 8.467, 15.744], ["Ta", 8.048, 2.243, 15.84], ["Ta", 0.477, 4.911, 15.744], ["Ta", 1.451, 7.564, 15.755], ["Ta", 4.854, 1.336, 15.788], ["Ta", 5.85, 4.063, 15.801], ["Ta", -1.76, 6.685, 15.73], ["Ta", 3.235, 0.887, 13.495], ["Ta", 4.252, 3.571, 13.488], ["Ta", 5.284, 6.249, 13.46], ["Ta", -0.003, 0.007, 13.471], ["Ta", 1.022, 2.665, 13.505], ["Ta", 2.047, 5.345, 13.462], ["Ta", 3.075, 8.034, 13.467], ["Ta", 6.463, 1.797, 13.499], ["Ta", -1.182, 4.456, 13.477], ["Ta", -0.162, 7.133, 13.454], ["Ta", 4.85, 1.34, 11.162], ["Ta", 5.871, 4.011, 11.162], ["Ta", -1.774, 6.69, 11.142], ["Ta", 1.617, 0.451, 11.162], ["Ta", 2.639, 3.12, 11.162], ["Ta", 3.664, 5.795, 11.149], ["Ta", 4.692, 8.478, 11.151], ["Ta", -0.592, 2.232, 11.171], ["Ta", 0.431, 4.903, 11.151], ["Ta", 1.457, 7.586, 11.148], ["Cu", 3.701, 7.325, 18.029], ["Cu", 5.785, 5.98, 17.994], ["Cu", -0.742, 4.704, 18.012], ["Cu", 1.493, 3.479, 18.094], ["Cu", 3.822, 2.182, 18.126], ["Cu", 6.162, 0.872, 18.062], ["Cu", 6.051, 8.541, 17.978], ["Cu", -0.445, 7.272, 17.949], ["Cu", 1.666, 5.94, 17.987], ["Cu", 3.782, 4.581, 18.087], ["Cu", 5.983, 3.28, 18.238], ["Cu", -0.458, 2.113, 18.359], ["Cu", 1.755, 0.992, 18.254], ["Cu", 1.582, 8.668, 18.106], ["Cu", 2.276, 7.287, 20.135], ["Cu", 4.452, 6.014, 20.137], ["Cu", 6.637, 4.748, 20.173], ["Cu", 0.167, 3.509, 20.243], ["Cu", 2.382, 2.239, 20.244], ["Cu", 4.606, 0.93, 20.196], ["Cu", 4.451, 8.544, 20.141], ["Cu", 6.638, 7.257, 20.084], ["Cu", 0.143, 6.002, 20.088], ["Cu", 2.326, 4.749, 20.16], ["Cu", 4.518, 3.466, 20.239], ["Cu", 6.729, 2.159, 20.299], ["Cu", 0.279, 0.862, 20.279], ["Cu", 0.1, 8.538, 20.183], ["Cu", 0.825, 7.301, 22.234], ["Cu", 3.017, 6.045, 22.238], ["Cu", 5.205, 4.777, 22.258], ["Cu", 7.394, 3.502, 22.28], ["Cu", 0.919, 2.218, 22.279], ["Cu", 3.12, 0.932, 22.253], ["Cu", 2.961, 8.578, 22.233], ["Cu", 5.165, 7.304, 22.219], ["Cu", -1.314, 6.038, 22.219], ["Cu", 0.874, 4.78, 22.251], ["Cu", 3.059, 3.505, 22.276], ["Cu", 5.251, 2.212, 22.286], ["Cu", 7.461, 0.915, 22.285], ["Cu", -1.37, 8.556, 22.264]]}, "run_times": ["r²SCAN relaxation of a bulk crystal, in our DFT code, 2 runs (1 atoms): 5 s each on 8 vCPUs (AMD EPYC).", "r²SCAN relaxation of the bulk crystals on their common plane lattice, in our DFT code (1 atoms): 79 s on 8 vCPUs (AMD EPYC).", "search for the stack's forms with the learned potentials PET-MAD-XS and PET-MAD, 2 runs (120 atoms): 604 to 685 s each on 16 vCPUs (AMD EPYC).", "r²SCAN relaxation of the stack, in our DFT code, 8 runs (117 to 120 atoms): 20 to 28 s each on one H200.", "r²SCAN single point of a strained bulk crystal, in our DFT code (1 atoms): 71 s on 8 vCPUs (AMD EPYC).", "r²SCAN single point, in our DFT code, 4 runs (50 to 120 atoms): 26 to 97 s each on one H200.", "r²SCAN relaxation of one of the parted halves, in our DFT code, 2 runs (50 to 70 atoms): 9 to 14 s each on one H200.", "PBEsol relaxation of a bulk crystal, in our DFT code (1 atoms): 6 s on 16 vCPUs (Intel Xeon).", "PBEsol relaxation of a bulk crystal, in our DFT code (1 atoms): 5 s on 8 vCPUs (AMD EPYC).", "PBEsol single point, in our DFT code, 3 runs (50 to 120 atoms): 19 to 47 s each on one H200.", "RPBE relaxation of a bulk crystal, in our DFT code (1 atoms): 7 s on 16 vCPUs (AMD EPYC).", "RPBE relaxation of a bulk crystal, in our DFT code (1 atoms): 5 s on 8 vCPUs (AMD EPYC).", "RPBE single point, in our DFT code, 3 runs (50 to 120 atoms): 21 to 56 s each on one H200.", "r²SCAN transmission in our DFT code, 2 runs (230 atoms): 126 to 136 s each on one H200.", "PBEsol transmission in our DFT code (230 atoms): 102 s on one H200.", "LAK transmission in our DFT code (230 atoms): 173 s on one H200.", "PBEsol+SOC transmission in our DFT code (230 atoms): 604 s on one H200."]}